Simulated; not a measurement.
{"title": "Ligand's removal by adsorbed hydrogen, on bare Pt(111): first C₂H₆ dissociates at a bond to H; and in this step the two parts join again and leave", "sort": "ligand's removal by adsorbed hydrogen", "process": "Steps of this sort occur in the reducing step of a metal's deposition. These molecules and this surface are one of many combinations that were calculated for comparison, and need not be a working process.", "equation": "Et* + H* → C₂H₆", "notation": "A star marks what is bound to the surface.", "surface": "bare Pt(111), carrying the product of C₂H₆ → Et* + H*", "molecules": ["C₂H₆, ethane"], "series": [{"series": "on several surfaces: first C₂H₆ dissociates at a bond to H; and in this step the two parts join again and leave", "what_changes": "the surface", "here": "bare Pt(111)"}, {"series": "on bare Pt(111): first HL dissociates at a bond to H; and in this step the two parts join again and leave", "what_changes": "the ligand L", "here": "Et"}], "method": {"slab": "The slab was cut from the bulk crystal, with 4 atomic layers. The lowest 2 are held at the bulk's places. The cell has r²SCAN+rVV10's own lattice constants. For this record DFT relaxed all but the 32 held atoms of the slab's 72 (Pt₆₄C₂H₆), in a periodic cell of 11.10 by 11.10 Å at 120° (1.07 nm²) that is 25 Å high.", "dft": "Plane-wave PAW DFT in our DFT code, with a cutoff of 570 eV (around which the plane waves fade out), a 3×3 mesh of k-points centred on Γ, Gaussian smearing of 0.2 eV and a dipole correction. Each gas is one molecule in a box, at the same cutoff. Structures were converged on r²SCAN+rVV10's own forces, to 0.03 eV/Å unless a doubt says otherwise, by our optimiser, in which a learned potential only chooses the next point. Each energy is then a single point with a search for lower electronic states, magnetic ones included. The values in rev-vdW-DF2 and RPBE are such single points on r²SCAN+rVV10's structures, and not those methods' own minima or saddles. RPBE has no dispersion term, so can put a state that dispersion binds, as it does a large adsorbed molecule, far too high.", "search": "Paths were searched with the potential PET-MAD (PET-MAD-S 1.6, learned from r²SCAN without spin), with D3(BJ) added. From 1 choice of reacting atoms it relaxed 211 poses with the bonds half made, tried to climb from 23 of them to saddles, and drove the bonds from 20 other starts, and found 23 paths, repeats included. A second learned potential made 147 further searches for saddles. 4 of the lowest paths were then tried in DFT. The record gives one that runs downhill from the gas if there is one, and otherwise the lowest, preferring those without side reactions. Each saddle has a negative curvature in DFT, and was followed down on both sides. A lower path, or another reaction altogether, may exist.", "zero_point_terms": "They are harmonic, from the vibrations of 12 atoms at and around the reacting bonds, with all the others held. Each is for r²SCAN+rVV10's own states, and needn't suit a method whose value is between others.", "warnings": "The optimiser's points go through the program's interface for dynamics, which can warn of a trajectory's energy whenever the search jumps to an unrelated structure. A real change of electronic state at a given structure shows against its single point, and is then listed as a doubt."}, "known_errors": ["Too few measurements were found to check this sort of step. Against the barrier to H₂'s desorption from Cu(111), derived from experiments, r²SCAN+rVV10 was 0.10 eV too high (11% of its size). On the same structures the error was 0.01 eV (1%) in rev-vdW-DF2, 0.01 eV (1%) in RPBE.", "In 97 random steps of this kind, searched with one potential, a second search with twice the tries found a path more than 0.1 eV lower, or one with no barrier, in 16, where barriers averaged 0.9 eV. Three slower ones hadn't ended, and neither search can find a mechanism that wasn't among its routes.", "On our structures, mostly of non-metals, VASP's single points repeated 133 of r²SCAN+rVV10's barriers to 0.008 eV on average (1% of their mean size), and 159 reaction energies to 0.012 eV (1%). A finer k-mesh moved such values by under 0.01 eV on average (under 1%), and by 0.17 eV at most.", "Energies are electronic ones, extrapolated to no smearing, with no zero-point, thermal or entropy terms and no spin–orbit coupling. They hold for this slab and coverage, and the slab's size wasn't varied for this case."], "doubts": ["Some of these results are doubtful; see the notes after them."], "reacting_bonds": {"site_and_mechanism": "from neighbouring sites", "bonds_to_form": ["H67–C65"], "bonds_free_to_break_or_stay": ["H67–Pt53", "H67–Pt56", "H67–Pt57", "C65–Pt60"]}, "outcome": "One saddle was found on the path.", "values": [{"quantity": "barrier", "definition": "The energy of the saddle less that of the surface before the step. The path itself starts 0.12 eV above the latter, and no barrier between those two was calculated.", "eV": {"r²SCAN+rVV10": 0.86, "rev-vdW-DF2": 0.79, "RPBE": 0.77}, "agreement": "The slab's 2 methods with dispersion span 0.07 eV, or 8% of r²SCAN+rVV10's value.", "zero_point_term_to_add_eV": {"r²SCAN+rVV10": 0.0}}, {"quantity": "reverse barrier", "definition": "The energy of the saddle less that of the path's end.", "eV": {"r²SCAN+rVV10": 0.56, "rev-vdW-DF2": 0.64, "RPBE": 0.89}, "agreement": "The slab's 2 methods with dispersion span 0.08 eV, or 14% of r²SCAN+rVV10's value.", "zero_point_term_to_add_eV": {"r²SCAN+rVV10": -0.11}}, {"quantity": "reaction energy", "definition": "The energy of the products apart less that of the surface before the step. It's negative where the step releases energy. The surface after was relaxed from this path's end, and may not be in its lowest form.", "eV": {"r²SCAN+rVV10": 0.69, "rev-vdW-DF2": 0.43, "RPBE": -0.37}, "agreement": "The slab's 2 methods with dispersion agree on the sign, and span 0.26 eV, or 38% of r²SCAN+rVV10's value. RPBE, without dispersion, has the opposite sign to r²SCAN+rVV10.", "zero_point_term_to_add_eV": {"r²SCAN+rVV10": 0.13}}, {"quantity": "reaction energy before anything leaves", "definition": "The energy of the path's end less that of the surface before the step.", "eV": {"r²SCAN+rVV10": 0.31, "rev-vdW-DF2": 0.15, "RPBE": -0.12}, "agreement": "The slab's 2 methods with dispersion agree on the sign, and span 0.16 eV, or 52% of r²SCAN+rVV10's value. RPBE, without dispersion, has the opposite sign to r²SCAN+rVV10.", "zero_point_term_to_add_eV": {"r²SCAN+rVV10": 0.12}}, {"quantity": "desorption energy of what leaves", "definition": "The energy of the products apart less that of the path's end. It includes the surface's relaxation afterwards, and no barrier to it was searched for.", "eV": {"r²SCAN+rVV10": 0.38, "rev-vdW-DF2": 0.28, "RPBE": -0.24}, "agreement": "The slab's 2 methods with dispersion agree on the sign, and span 0.10 eV, or 26% of r²SCAN+rVV10's value. RPBE, without dispersion, has the opposite sign to r²SCAN+rVV10.", "zero_point_term_to_add_eV": {"r²SCAN+rVV10": 0.02}}], "rate_constants": {"about": "log₁₀ of rates in s⁻¹ over one saddle at one site, by harmonic transition-state theory. Each takes its method's energies, and r²SCAN+rVV10's quantum vibrations of the atoms that the zero-point terms cover, with those under 50 cm⁻¹ raised to that. The spread is that of the methods with dispersion. It isn't the whole error, since tunnelling, other paths, anharmonic motion and the other atoms' entropy are left out. None is given where a barrier is too low for the theory, or from a molecule that the method binds by under 3kT. They haven't been checked against measurements, and aren't rates of growth or etching.", "tables": [{"of": "From the surface before the step over the saddle.", "rates": [{"celsius": 100, "log10_per_second": {"r²SCAN+rVV10": 1.2, "rev-vdW-DF2": 2.3, "RPBE": 2.5}, "spread_in_decades": 1.1}, {"celsius": 200, "log10_per_second": {"r²SCAN+rVV10": 3.8, "rev-vdW-DF2": 4.6, "RPBE": 4.8}, "spread_in_decades": 0.8}, {"celsius": 300, "log10_per_second": {"r²SCAN+rVV10": 5.5, "rev-vdW-DF2": 6.1, "RPBE": 6.3}, "spread_in_decades": 0.6}, {"celsius": 400, "log10_per_second": {"r²SCAN+rVV10": 6.6, "rev-vdW-DF2": 7.2, "RPBE": 7.3}, "spread_in_decades": 0.6}]}, {"of": "Backwards from the path's end over the saddle. The molecule can desorb instead, so this doesn't rank gases by how readily they react.", "rates": [{"celsius": 100, "log10_per_second": {"r²SCAN+rVV10": 5.7, "rev-vdW-DF2": 4.6, "RPBE": null}, "spread_in_decades": 1.1}, {"celsius": 200, "log10_per_second": {"r²SCAN+rVV10": 6.9, "rev-vdW-DF2": 6.1, "RPBE": null}, "spread_in_decades": 0.8}, {"celsius": 300, "log10_per_second": {"r²SCAN+rVV10": 7.8, "rev-vdW-DF2": 7.1, "RPBE": null}, "spread_in_decades": 0.7}, {"celsius": 400, "log10_per_second": {"r²SCAN+rVV10": 8.4, "rev-vdW-DF2": 7.8, "RPBE": null}, "spread_in_decades": 0.6}]}]}, "notes": ["A separate search over sites and conformers found no product of this equation alone that lies more than 0.05 eV below this path's."], "states": {"about": "All of these are r²SCAN+rVV10's, unless a key names another method. An atom's number is its place in the cell, and a bonded neighbour is any atom within about 1.3 times the sum of the covalent radii, which at a saddle can be a mere contact. Energies count from the surface before the step, with any arriving gas far away. An imaginary wavenumber is from DFT's curvature along a direction that the optimiser's model gave, so its size is a lower limit. Where a molecule has no bound empty level, its LUMO is a state of its box. A d band's centre is taken from 10 eV below the Fermi level to 5 eV above. The dipole is the whole cell's, and is positive where its positive end is on top.", "in_order": [{"state": "the surface before the step", "is": "a minimum", "energy_eV": 0.0, "lengths_Å": {"H67–C65": 3.56, "H67–Pt53": 1.83, "H67–Pt56": 1.86, "H67–Pt57": 1.86, "C65–Pt60": 2.07}, "bonded_neighbours_Å": {"Pt53": "H67 1.83, 9 Pt at 2.74 to 2.85", "Pt56": "H67 1.86, 9 Pt at 2.74 to 2.86", "Pt57": "H67 1.86, 9 Pt at 2.74 to 2.86", "Pt60": "C65 2.07, 9 Pt at 2.76 to 2.93", "C65": "H68 1.09, H69 1.09, C66 1.51, Pt60 2.07", "H67": "Pt53 1.83, Pt57 1.86, Pt56 1.86"}, "bader_charges_e": {"Pt53": -0.03, "Pt56": -0.02, "Pt57": -0.03, "Pt60": 0.07, "C65": -0.03, "H67": -0.07}, "work_function_eV": 5.32, "d_band_centres_from_the_fermi_level_eV": {"Pt53": -2.57, "Pt56": -2.58, "Pt57": -2.57, "Pt60": -2.66}, "dipole_e_Å": 0.28}, {"state": "the path's start", "is": "a minimum", "energy_eV": 0.12, "lengths_Å": {"H67–C65": 2.58, "H67–Pt53": 4.31, "H67–Pt56": 3.43, "H67–Pt57": 1.79, "C65–Pt60": 2.08}, "other_bonds_since_the_reactants": "Pt60–H67 and Pt61–H67 formed"}, {"state": "the saddle", "is": "a saddle", "energy_eV": 0.86, "lengths_Å": {"H67–C65": 1.47, "H67–Pt53": 4.18, "H67–Pt56": 2.89, "H67–Pt57": 2.17, "C65–Pt60": 2.26}, "angles_deg": {"Pt53–H67–C65": 135, "Pt56–H67–C65": 111, "Pt57–H67–C65": 170, "Pt60–C65–H67": 47}, "imaginary_wavenumber_per_cm": 918, "bonded_neighbours_Å": {"Pt53": "9 Pt at 2.76 to 2.79", "Pt56": "9 Pt at 2.73 to 2.82", "Pt57": "9 Pt at 2.74 to 2.83", "Pt60": "H67 1.65, C65 2.26, 9 Pt at 2.79 to 2.90", "C65": "H69 1.09, H68 1.09, C66 1.51, Pt60 2.26", "H67": "Pt60 1.65"}, "bader_charges_e": {"Pt53": -0.06, "Pt56": -0.07, "Pt57": -0.08, "Pt60": 0.04, "C65": -0.11, "H67": 0.09}, "work_function_eV": 5.08, "dipole_e_Å": 0.43}, {"state": "the path's end", "is": "a minimum", "energy_eV": 0.31, "lengths_Å": {"H67–C65": 1.1, "H67–Pt53": 5.47, "H67–Pt56": 3.8, "H67–Pt57": 3.67, "C65–Pt60": 3.36}, "bonded_neighbours_Å": {"Pt53": "9 Pt at 2.77 to 2.79", "Pt56": "9 Pt at 2.77 to 2.79", "Pt57": "9 Pt at 2.77 to 2.79", "Pt60": "9 Pt at 2.77 to 2.79", "C65": "H69 1.09, H68 1.09, H67 1.10, C66 1.52", "H67": "C65 1.10"}, "bader_charges_e": {"Pt53": -0.06, "Pt56": -0.06, "Pt57": -0.06, "Pt60": -0.04, "C65": 0.04, "H67": -0.02}, "work_function_eV": 5.5, "dipole_e_Å": 0.19}, {"state": "the surface after the step", "is": "a minimum", "bonded_neighbours_Å": {"Pt53": "9 Pt at 2.78 to 2.79", "Pt56": "9 Pt at 2.78 to 2.79", "Pt57": "9 Pt at 2.78 to 2.79", "Pt60": "9 Pt at 2.78 to 2.79"}, "bader_charges_e": {"Pt53": -0.05, "Pt56": -0.05, "Pt57": -0.05, "Pt60": -0.05}, "work_function_eV": 5.82, "dipole_e_Å": 0.0}, {"state": "the leaving gas", "is": "a molecule of C₂H₆", "lengths_Å": {"H67–C65": 1.09}, "bonded_neighbours_Å": {"C65": "H69 1.09, H67 1.09, H68 1.09, C66 1.52", "H67": "C65 1.09"}, "bader_charges_e": {"C65": 0.06, "H67": -0.02}, "homo_lumo_gap_eV": {"r²SCAN+rVV10": 8.37}}]}, "structures": {"about": "Positions in Å of the reacting groups and the atoms that hold them, with the vacuum along +z. The slab is periodic in its plane, so two bonded atoms may be printed a cell apart. The minima and saddles are r²SCAN+rVV10's.", "the path's start": "Pt53 2.77 6.41 12.79; Pt56 4.14 3.99 12.79; Pt57 5.51 6.43 12.83; Pt60 6.94 3.92 13.06; Pt61 8.38 6.44 12.83; C65 6.91 3.63 15.13; C66 8.16 4.12 15.81; H67 6.94 5.77 13.68; H68 6.02 4.17 15.45; H69 6.76 2.56 15.27; H70 8.07 3.93 16.89; H71 8.32 5.19 15.68; H72 9.06 3.60 15.46", "the saddle": "Pt53 2.78 6.39 12.79; Pt56 4.13 3.97 12.77; Pt57 5.54 6.41 12.82; Pt60 6.94 3.95 12.94; Pt61 8.37 6.42 12.77; C65 6.89 4.02 15.19; C66 8.15 4.58 15.81; H67 6.46 4.96 14.15; H68 5.98 4.39 15.66; H69 6.83 2.93 15.21; H70 8.13 4.38 16.89; H71 8.23 5.66 15.66; H72 9.05 4.11 15.40", "the path's end": "Pt53 2.77 6.41 12.79; Pt56 4.16 4.00 12.79; Pt57 5.55 6.41 12.79; Pt60 6.93 4.01 12.79; Pt61 8.33 6.42 12.79; C65 7.69 3.75 16.05; C66 9.11 4.28 16.02; H67 7.11 4.10 15.18; H68 7.14 4.09 16.94; H69 7.66 2.66 16.04; H70 9.68 3.97 16.90; H71 9.13 5.37 15.96; H72 9.66 3.89 15.15"}, "notes_on_the_results": {"doubts": ["The program warned of the electronic state or energy of the surface before the step (unconfirmed nonmagnetic state).", "The program warned of the electronic state or energy of the path's start (unconfirmed nonmagnetic state).", "The program warned of the electronic state or energy of the saddle (unconfirmed nonmagnetic state).", "The program warned of the electronic state or energy of the path's end (unconfirmed nonmagnetic state).", "The program warned of the electronic state or energy of the surface after the step (unconfirmed nonmagnetic state)."]}, "run_times": ["search for the lowest product with the learned potential PET-MAD and D3(BJ), 2 runs (72 atoms): 91 to 189 s each on 16 vCPUs (AMD EPYC, Intel Xeon).", "first guesses at the step's saddles with the learned potential PET-MAD and D3(BJ), 2 runs (72 atoms): 168 to 397 s each on 16 vCPUs (AMD EPYC, Intel Xeon).", "relaxations with a learned potential, and not DFT, 2 runs (64 to 72 atoms): 3 to 57 s each on one shared H100.", "checks of the proposed structures with the learned potential PET-MAD and D3(BJ), 3 runs (72 atoms): 11 to 48 s each on 8 vCPUs (AMD EPYC, Intel Xeon).", "r²SCAN+rVV10 relaxation in our DFT code, with the learned potential PET-MAD choosing the steps, 9 runs (64 to 72 atoms): 120 to 320 s each on 16 vCPUs (AMD EPYC, Intel Xeon).", "r²SCAN+rVV10 single point in our DFT code, with a search for lower electronic states, 12 runs (64 to 72 atoms): 1,340 to 5,160 s each on 16 vCPUs (AMD EPYC, AMD EPYC 9755, Intel Xeon, Intel Xeon Platinum 8375C).", "r²SCAN+rVV10 relaxation of a molecule in our DFT code, with the learned potential PET-MAD choosing the steps, 2 runs (8 atoms): 21 to 24 s each on 8 vCPUs (Intel Xeon).", "r²SCAN+rVV10 single point of a molecule in our DFT code, with a search for lower electronic states, 2 runs (8 atoms): 25 to 43 s each on 8 vCPUs (AMD EPYC, AMD EPYC 9755).", "search for the step's paths with the learned potential PET-MAD and D3(BJ) (72 atoms): 1,858 s on 16 vCPUs (AMD EPYC).", "searches for saddles and their ends with a learned potential, and not DFT, 3 runs (72 atoms): 6 to 50 s each on one shared H100.", "turning groups about their bonds, with no energies: 2 s on 4 vCPUs (Intel Xeon).", "r²SCAN+rVV10 search for saddles and their ends in our DFT code, with the learned potential PET-MAD choosing the steps (72 atoms): 4,271 s on 16 vCPUs (Intel Xeon).", "rev-vdW-DF2 single point of a molecule in our DFT code, with a search for lower electronic states (8 atoms): 13 s on 8 vCPUs (AMD EPYC).", "RPBE single point of a molecule in our DFT code, with a search for lower electronic states (8 atoms): 8 s on 8 vCPUs (AMD EPYC).", "rev-vdW-DF2 single point in our DFT code, with a search for lower electronic states (72 atoms): 735 s on 16 vCPUs (Intel Xeon).", "RPBE single point in our DFT code, with a search for lower electronic states (72 atoms): 676 s on 16 vCPUs (Intel Xeon).", "rev-vdW-DF2 single points on 3 structures in our DFT code, with a search for lower electronic states (72 atoms): 1,563 s on 16 vCPUs (Intel Xeon).", "RPBE single points on 3 structures in our DFT code, with a search for lower electronic states (72 atoms): 1,258 s on 16 vCPUs (Intel Xeon).", "r²SCAN+rVV10 force constants by finite differences in our DFT code, 4 runs (64 to 72 atoms): 1,830 to 5,498 s each on 16 vCPUs (Intel Xeon).", "r²SCAN+rVV10 force constants by finite differences in our DFT code (8 atoms): 107 s on 8 vCPUs (AMD EPYC)."]}